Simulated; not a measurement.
{"formula": "KSn2MoF8", "space_group": "P-1", "property": "magnetic ground state among collinear orders", "method": {"name": "r²SCAN+U (U = 2.7 eV on Mo)", "program": "dft", "known_error": "On oxides and halides with a U in our tests, it told rightly whether a magnet has a net moment or is an antiferromagnet in 158 of 184, missed measured ordered moments by 0.3 μB on average, and gave an order to 10 of 11 that really have none. Its competing phases and elements may have used any of our builds. Put on one zero, their energies agreed within 0.13 meV per atom in nine of ten, but about one magnetic run in fifty ended in another state."}, "notes": ["The moments are spins alone, and a site's is that within a sphere whose radius is about 0.4 of its atom's shortest bond. That holds only a third to three quarters of a 4d or 5d ion's spin.", "A label such as F2 counts that element's sites, in the structure's order.", "The values with spin–orbit coupling rest on a further run, with no atom moved and the spins started along c. All the others leave it out.", "The gap in r²SCAN+U may be too narrow, but a U on Mo or W can also open a gap in a crystal that is really a metal."], "caution": "Some of these results are doubtful; see the notes after them.", "structure": {"cell": {"a": 4.985, "b": 5.5, "c": 7.27, "alpha": 93.82, "beta": 86.62, "gamma": 86.28}, "sites": [["K", "1a", 0, 0, 0], ["Sn", "2i", 0.5, 0.5283, 0.736], ["Mo", "1b", 0, 0, 0.5], ["F", "2i", 0.1533, 0.7521, 0.2821], ["F", "2i", 0.311, 0.9356, 0.6684], ["F", "2i", 0.159, 0.2781, 0.3583], ["F", "2i", 0.4039, 0.2934, 0.0209]], "relaxed_in": "r²SCAN+U (U = 2.7 eV on Mo)", "starting_structure": "a calculated one from the Alexandria database"}, "values": {"magnetic_order": "ferromagnetic", "kind_of_order_is_decided_in_this_method": false, "net_moment_μB_per_formula_unit": 3.0, "magnetisation_T": 0.18, "site_moments_μB": {"Mo": 1.75, "F2": 0.03}, "with_spin_orbit": {"sizes_of_spin_moments_μB": {"Mo": 1.75}, "net_spin_moment_μB_per_formula_unit": 3.0}, "without_it_on_the_same_k_points": {"sizes_of_spin_moments_μB": {"Mo": 1.75}, "net_spin_moment_μB_per_formula_unit": 3.0}, "list_of_orders": [{"order": "spins opposed in none of the Mo–Mo pairs at 4.98 Å, none at 5.50 Å and all at 7.27 Å", "energy_meV_per_magnetic_atom": 0.0}, {"order": "parallel spins", "energy_meV_per_magnetic_atom": 0}, {"order": "spins opposed in all of the Mo–Mo pairs at 4.98 Å, none at 5.50 Å and none at 7.27 Å", "energy_meV_per_magnetic_atom": 0.1}, {"order": "spins opposed in all of the Mo–Mo pairs at 4.98 Å, none at 5.50 Å and all at 7.27 Å", "energy_meV_per_magnetic_atom": 0.1}]}, "ground_state": {"method": "r²SCAN+U", "program": "dft", "energy_above_hull_meV_per_atom": 30}, "notes_on_the_results": {"notes": ["By their coarse meshes of k-points, the list's energies can be several meV off.", "The lowest orders that were compared lie within 1 meV per magnetic atom of each other, so in this method the crystal would order only below about 10 K, if at all, unless other pairs of spins couple more strongly.", "The crystal's relaxation moved far from the starting structure.", "The magnetic order is undecided, since the lowest states are too close to rank with confidence. One of them has opposed spins and no net moment, and the values are for another.", "This is the lowest state found from 13 collinear starts. The list's distances and energies, per Mo, are from rougher runs with fewer k-points, on the structure relaxed from parallel spins. With the full k-points, and relaxed only where that promised a gain, the best other state lies within 0.1 meV per Mo of it. The gap depends on the order: in r²SCAN+U and on the same k-points, another state, with opposed spins and no net moment, has a gap that is 0.10 eV wider. In the rougher runs, an opposed order at +0.1 meV per Mo has a gap in r²SCAN+U that is 0.15 eV wider than parallel spins'. The list leaves out further states, from +0.2 up."]}}